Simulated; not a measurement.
{"formula": "AlN", "space_group": "Fm-3m", "property": "point defect", "of": {"defect": "interstitial N"}, "method": {"name": "HSE06 supercell at one k-point, with the atoms held where r²SCAN left them after a search in PBEsol, and corrected for its size", "program": "VASP 6.6.1, with our DFT code for the band gap and the permittivities, and pydefect 0.10.1 for the correction", "known_error": "This sort of defect wasn't checked systematically, but donors' levels deeper than 0.1 eV were 0.3 eV from measured ones on average, and anion vacancies' 0.5 eV; it binds localised holes less deeply than our study in r²SCAN, by up to 2 eV in the widest gaps."}, "notes": ["Each charge's spin was chosen at a k-point that splits degenerate levels, and in PBEsol unless another came close there, so a higher one may be the true one. Only the nearest neighbours are listed, so longer bonds may be left out.", "The remaining notes are on the crystal's structure and ground state.", "A real form can lie above another if it is made at high pressure or temperature. DFT can also misrank two forms, as r²SCAN puts rutile above anatase, and hcp Co above bcc.", "The gap in r²SCAN is typically 20 to 30% too narrow, by our tests."], "caution": "Some of these results are doubtful; see the notes after them.", "structure": {"cell": {"a": 4.038}, "sites": [["Al", "4a", 0, 0, 0], ["N", "4b", 0.5, 0.5, 0.5]], "relaxed_in": "r²SCAN", "starting_structure": "a calculated one from the Materials Project"}, "values": {"host_band_gap_eV": 6.06, "stable_charges": [1, 0, -1], "transition_levels": [{"charges": "+1/0", "above_valence_band_eV": 1.25, "below_conduction_band_eV": 4.8}, {"charges": "0/-1", "above_valence_band_eV": 1.76, "below_conduction_band_eV": 4.29}]}, "ground_state": {"method": "r²SCAN", "program": "our DFT code", "energy_above_hull_meV_per_atom": 169, "magnetic_order": "none"}, "notes_on_the_results": {"notes": ["Charges from +3 to −3 were calculated, in a supercell of 78 atoms whose images lie 9.5 Å apart. There, at one mean-value k-point, away from Γ, VASP relaxed 20 defect structures with PBEsol, and then, with r²SCAN, the best at each charge that the defect held. A relaxation stops, often at its first step in the second functional, once it is predicted to gain under 4 meV more in the first or 8 meV in the second, and that gain is counted. One that runs out of steps may have up to 50 meV left. The size correction (after Kumagai and Oba) uses a static permittivity of 17.9.", "VASP then ran HSE06 on five of the defect's structures and on the perfect cell, with the atoms held. Those are the states that were stable in r²SCAN or might become so, and the hybrid hasn't tested any other charge. The valence-band top is the perfect cell's highest level, moved by r²SCAN's step from its k-point to the true top, and the gap of 6.1 eV is HSE06's by our DFT code.", "As the Fermi level rises through the gap, the defect's charge goes from +1 to 0, then −1. (+1/0) lies 1.25 eV above the valence-band top and 4.80 eV below the conduction-band bottom. (0/−1) lies 1.76 eV above the valence-band top and 4.29 eV below the conduction-band bottom.", "Counting from the valence-band top, the study from r²SCAN's energies, in the same gap, has (+2/+1) at 0.19 eV; (+1/0) unsettled at 1.15 eV; (0/−1) at 2.24 eV. That study's energy at a charge of 0 isn't plain r²SCAN's, whose self-interaction tends to spread a carrier. The trapped hole's energy is taken from its orbital, as calculated in the same structure without that carrier.", "At a charge of −1, it has 1 N at 1.40 Å. At a charge of 0, with one unpaired electron and 68% of the atoms' spin on two N, it has 1 N at 1.32 Å. At a charge of +1, it has 1 N at 1.24 Å.", "At a charge of +2, HSE06 leaves a force of 1.6 eV/Å, net of any in the perfect cell, on an atom of a localised state that misses being stable by 0.33 eV, so that state might gain up to some tenths of an eV by relaxing. With self-interaction taken out, the study in r²SCAN traps a hole 2.24 eV from the valence-band top, at a charge of 0. Methods can differ by half an eV or more on such a carrier, even on one structure.", "HSE06 often makes so wide a gap too narrow, by a few tenths of an eV or, in the widest, by over 2 eV, so levels may lie further from one edge or both than is given, and one just inside the true gap may be missed.", "The remaining notes are on the crystal's structure and ground state.", "The crystal lies 169 meV per atom above another structure of this formula, a measured one (COD 9008860) in space group P6_3mc."]}, "run_times": {"this_property": ["Our DFT code, r²SCAN single point (2 atoms, 8×8×8 k-mesh): 4 s on 4 vCPUs (Intel Xeon).", "Our DFT code, HSE06 single point with band energies (2 atoms, 7×7×7 k-mesh, bands at 1 k-point): 4 s on 16 vCPUs (AMD EPYC).", "Our DFT code, r²SCAN single point with band energies (2 atoms, 10×10×10 k-mesh, bands at 4 k-points): 2 s on 4 vCPUs (AMD EPYC).", "Our DFT code, r²SCAN DFPT Γ-point phonons, permittivity and Born charges with their ground state (2 atoms, 8×8×8 k-mesh, further k-points of its own for the field's response): 5 s on 4 vCPUs (AMD EPYC).", "pydefect, finite-size charge corrections, 32 runs: 1 to 4 s each on 4 vCPUs, summing to 72 s.", "Its runs, timed or not, include those on the perfect crystal, and the semilocal search for the defect's structures."]}}